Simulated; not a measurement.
{"formula": "C9H14N2O2", "space_group": "P-1", "property": "effective masses", "method": {"name": "r²SCAN+rVV10 without spin–orbit coupling or phonons, as the bare bands' conductivity masses, averaged over each edge's carriers at 300 K", "program": "The DFT code and BoltzTraP2 26.3.1"}, "notes": ["A carrier's mass is the harmonic mean over directions.", "The distance to the next band is the least at one k-point, among the states within 0.1 eV of the edge.", "A density-of-states mass gives the effective density of states at 300 K, and can lie under the conductivity mass where a band isn't parabolic.", "Values are capped at 50 mₑ. A heavier mass is only rough, and the interpolation's noise can make it far too light.", "Coordinates of k are in the reciprocal axes of the conventional cell.", "The remaining notes are on the crystal's structure and ground state.", "In a crystal of molecules, the gap in r²SCAN+rVV10 was typically 35 to 45% narrower than by G₀W₀ in our tests."], "values": {"electron_mass_mₑ": 15, "electron_masses_by_direction_mₑ": {"at 2° from a": 5.8, "at 18° from [011]": "over 50", "at 4° from [01−1]": "over 50"}, "electron_density_of_states_mass_mₑ": 12, "effective_density_of_conduction_states_at_300_K_per_cm3": 1e+21, "conduction_bottom_at": "zone-boundary point k = (0, 0, 0.5)", "distance_to_the_next_conduction_band_eV": 0.03, "hole_mass_mₑ": 5.3, "hole_masses_by_direction_mₑ": {"at 2° from c": 2.1, "at 4° from the normal to the bc plane": 14, "at 4° from the normal to the ac plane": "over 50"}, "hole_density_of_states_mass_mₑ": 7.2, "effective_density_of_valence_states_at_300_K_per_cm3": 4.8e+20, "valence_top_at": "zone-boundary point k = (0.5, 0, 0)", "distance_to_the_next_valence_band_eV": 0.16}, "structure": {"cell": {"a": 5.69, "b": 7.818, "c": 9.963, "alpha": 78.96, "beta": 89.28, "gamma": 82.06}, "sites": [["C", "2i", 0.0042, 0.3084, 0.2861], ["C", "2i", 0.0303, 0.1774, 0.7959], ["C", "2i", 0.0751, 0.6294, 0.2326], ["C", "2i", 0.1144, 0.4992, 0.7434], ["C", "2i", 0.2222, 0.1287, 0.9072], ["C", "2i", 0.2348, 0.5769, 0.118], ["C", "2i", 0.2402, 0.5831, 0.3587], ["C", "2i", 0.2736, 0.3094, 0.2833], ["C", "2i", 0.4162, 0.1285, 0.3114], ["H", "2i", 0.0432, 0.7597, 0.6133], ["H", "2i", 0.0446, 0.762, 0.7917], ["H", "2i", 0.1001, 0.1446, 0.6997], ["H", "2i", 0.1144, 0.9002, 0.1758], ["H", "2i", 0.1605, 0.1763, 0.9994], ["H", "2i", 0.2247, 0.4681, 0.6585], ["H", "2i", 0.2274, 0.4735, 0.8346], ["H", "2i", 0.2671, -0.0139, 0.9346], ["H", "2i", 0.3843, 0.1842, 0.8749], ["H", "2i", 0.3599, 0.0522, 0.4066], ["H", "2i", 0.3868, 0.0591, 0.2294], ["H", "2i", 0.3945, 0.8635, 0.6819], ["H", "2i", 0.4647, 0.3604, 0.0904], ["H", "2i", 0.4651, 0.3657, 0.4552], ["O", "2i", 0.2769, 0.6804, 0.0131], ["O", "2i", 0.2885, 0.6925, 0.4249], ["N", "2i", 0.3274, 0.4064, 0.1479], ["N", "2i", 0.3281, 0.4115, 0.3853]], "relaxed_in": "r²SCAN+rVV10", "starting_structure": "a measured one from the Crystallography Open Database"}, "ground_state": {"method": "r²SCAN+rVV10", "program": "dft", "energy_above_hull_meV_per_atom": 102, "magnetic_order": "none"}, "notes_on_the_results": {"notes": ["Electrons, whose edge lies at the zone-boundary point k = (0, 0, 0.5): 5.85 mₑ at 2° from a, 64 at 18° from [011] and 110 at 4° from [01−1], with a harmonic mean of 15.3. Their density-of-states mass, with all bands and valleys, is 11.7 mₑ. At the edge's own wavevector, the next band lies 0.08 eV higher. Among the states within 0.1 eV of the edge, that vertical distance falls to about 0.03 eV.", "Holes, whose edge lies at the zone-boundary point k = (0.5, 0, 0): 2.07 mₑ at 2° from c, 13.5 at 4° from the normal to the bc plane and 120 at 4° from the normal to the ac plane, with a harmonic mean of 5.31. Their density-of-states mass, with all bands and valleys, is 7.16 mₑ. At the edge's own wavevector, the next band lies 0.37 eV lower. Among the states within 0.1 eV of the edge, that vertical distance falls to about 0.16 eV."], "on_the_method": {"known_error": "We have no test on crystals of molecules or on bands as narrow as its electrons' and holes', whose masses depend strongly on the functional, and whose real carriers often hop as small polarons."}}, "run_times": {"this_property": ["r²SCAN+rVV10 single point with band energies, 5 runs (54 atoms, 24 k-points): from 6 s (bands at 14 k-points) to 38 s (bands at 320 k-points) on 16 vCPUs, summing to 2.0 min.", "BoltzTraP2, band interpolation and Boltzmann transport (54 atoms, 6 bands, 348 irreducible k-points): 4 s on 4 vCPUs (AMD EPYC).", "Together these used 33 vCPU-minutes."]}}